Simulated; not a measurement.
{"subject": "Segregation of Ti in place of Si to the (112)[1-10] symmetric tilt boundary of WSi2 (C11b)", "series": ["Guests in place of Si at the (112)[1-10] symmetric tilt boundary of WSi2 (C11b), in which the guest changes", "Ti in place of Si at the grain boundaries of WSi2 (C11b), in which the boundary changes"], "method": "Plane-wave PAW r²SCAN, at a cutoff of 360 eV, with no spin–orbit coupling, zero-point energy or entropy. The periodic cell has 168 sites and one guest for every 0.82 nm² of the boundary, 9.1 Å from its images. Its size is fixed, and its second boundary, whose atoms are held, is 14.1 Å away. The learned potential PET-MAD proposed forms at the boundary from 36 starts. r²SCAN relaxed 4 of those forms, mostly the likeliest to be lowest. The perfect crystal, in a cell of 81 sites, was searched likewise. Throughout, the perfect crystal included, the guest replaces one Si atom. It may prefer another sort of site, which isn't compared here. A guest beside a vacancy wasn't tried, and a large one may lie lower there. Relaxations ran to 0.015 eV/Å, looser than the program's default, on 5 k-points with a Gaussian smearing of 0.25 eV. Each energy is a single point on 24 k-points, at a smearing of 0.15 eV, with a search for lower electronic states, extrapolated to no smearing. In those the program solves a few k-points and interpolates to the rest, which isn't its default, and the search's trials take a coarser mesh. The other cells' meshes are about as dense. The other methods are such single points on r²SCAN's lowest structures, scaled to their own volume of WSi2: PBEsol (330 eV, lengths × 0.9988) and RPBE (330 eV, lengths × 1.011). Neighbours are an element's atoms up to 1.25 times as far as its nearest. A segregation energy is a form's energy less that of the guest's lowest form in the perfect crystal, so a negative one means that the boundary binds it. Whether the guest would dissolve or precipitate isn't tested.", "known_errors": "In our tests on 6 cases in conducting compounds, twice the area moved the lowest segregation energy by 0.03 eV on average (3% of the mean size, and at most 0.05 eV), and the change in the work of separation by 0.02 eV on average (2% of the mean size, and at most 0.03 eV). Harder searches on other potentials found a form over 0.05 eV lower, in the bulk or at the boundary, in 1 of 20 random cases, and on the faces in 1 of 20. The wider cells were of NiAl, RuAl and TiN, the searches were in those, ZrN and TaN, and neither had a silicide or an antisite. In MoSi2 and WSi2 a defect's energy can converge slowly with the cell's size. So a weak binding's sign may differ at a lower coverage. For Si sites at this twin the two cells' errors mostly cancel, so the perfect crystal's usual cell is kept. ", "lab_check": "Too few measurements could be compared to pass or fail our segregation energies in conducting compounds. Against the only one, a loosely measured free energy in NiAl, r²SCAN bound the guest too strongly, by 438% of the measured size.", "clean_boundary": {"method": "r²SCAN", "crystal": "C11b", "disorientation_deg": 60.27, "energy_J_m2": 1.663, "excess_volume_A": 0.39, "work_of_separation_J_m2": 3.43, "roomiest_hole_radius_A": 2.3, "roomiest_hole_radius_in_the_bulk_A": 1.74, "repeat_in_coincidence_cells": 1, "found_by": "A search of 8,055 trials on interatomic potentials, ranked by the learned PET-MAD, varied the grains' slide, the boundary's number of atoms and its repeat, at the crystal's composition. r²SCAN relaxed the lowest candidates, and this is the lowest of those that ended soundly, or the simplest that ties with it. Another form lies within 3% of its energy."}, "in_the_perfect_crystal": [{"form": "in place of Si", "r²SCAN": {"site_without_the_guest": {"neighbours": "9 Si at a mean 2.88 Å and 5 W at a mean 2.61 Å", "Voronoi_volume_A3": 13.4}, "guest_to_neighbours_A": {"Si": [2.6, 2.65, 2.65, 2.65, 2.65, 3.18, 3.18, 3.18, 3.18], "W": [2.63, 2.66, 2.66, 2.66, 2.67]}, "guest_Voronoi_volume_A3": 13.9, "largest_move_of_the_host_A": 0.05, "guest_Bader_charge_e": 1.33}}], "at_the_boundary": [{"form": "in place of Si, on the plane", "such_places_per_nm2": 9.75, "r²SCAN": {"site_without_the_guest": {"neighbours": "4 Si at a mean 2.47 Å and 4 W at a mean 2.62 Å", "Voronoi_volume_A3": 14.0}, "guest_off_that_site_A": 1.44, "guest_to_neighbours_A": {"Si": [2.52, 2.67, 2.67, 2.67, 2.67], "W": [2.66, 2.66, 3.1, 3.1]}, "guest_Voronoi_volume_A3": 16.8, "largest_move_of_the_host_A": 1.96, "guest_Bader_charge_e": 1.34, "segregation_energy_eV": -1.44}}, {"form": "in place of Si, 2.8 Å from the plane", "such_places_per_nm2": 9.75, "r²SCAN": {"site_without_the_guest": {"neighbours": "5 W at a mean 2.64 Å and 9 Si at a mean 2.86 Å", "Voronoi_volume_A3": 13.7}, "guest_to_neighbours_A": {"Si": [2.59, 2.64, 2.68, 2.68, 2.79, 2.84, 2.84], "W": [2.65, 2.67, 2.67, 2.72, 2.81]}, "guest_Voronoi_volume_A3": 14.1, "largest_move_of_the_host_A": 0.12, "guest_Bader_charge_e": 1.32, "segregation_energy_eV": -0.57}}, {"form": "in place of Si, 1.3 Å from the plane (the roomiest site)", "such_places_per_nm2": 9.75, "r²SCAN": {"site_without_the_guest": {"neighbours": "5 W at a mean 2.66 Å and 5 Si at a mean 2.65 Å", "Voronoi_volume_A3": 14.6}, "guest_to_neighbours_A": {"Si": [2.62, 2.66, 2.66, 2.7, 2.72], "W": [2.65, 2.69, 2.7, 2.7, 2.79]}, "guest_Voronoi_volume_A3": 15.1, "largest_move_of_the_host_A": 0.07, "guest_Bader_charge_e": 1.28, "segregation_energy_eV": -0.37}}, {"form": "in place of Si, 3.6 Å from the plane (the tightest site)", "such_places_per_nm2": 9.75, "r²SCAN": {"site_without_the_guest": {"neighbours": "5 Si at a mean 2.57 Å and 5 W at a mean 2.60 Å", "Voronoi_volume_A3": 13.0}, "guest_to_neighbours_A": {"Si": [2.53, 2.53, 2.6, 2.66, 2.66, 3.02, 3.02], "W": [2.55, 2.64, 2.66, 2.66, 2.78]}, "guest_Voronoi_volume_A3": 13.5, "largest_move_of_the_host_A": 0.1, "guest_Bader_charge_e": 1.3, "segregation_energy_eV": -0.18}}], "lowest_form": {"segregation_energy_eV": {"r²SCAN": -1.44, "PBEsol": -1.51, "RPBE": -1.42}, "agreement": "The methods agree on the sign. In r²SCAN, PBEsol and RPBE the boundary binds the guest. They span 0.09 eV, or 6% of the largest."}, "cohesion": {"method": "The cell is parted at the weakest cut that was found for the clean boundary (others may be as weak) by 13 Å of vacuum, with a dipole correction, and relaxed. The change in the work of separation is the guest's energy on the faces less that in its lowest form at the boundary (Rice and Wang's measure), so a positive one strengthens it and a negative one embrittles it. This is ideal brittle parting, with no plasticity, and it matters only as far as the guest gathers there. r²SCAN relaxed 3 of the potential's forms on the faces.", "lab_check": "Too few measurements could be compared to pass or fail our changes to cohesion in conducting compounds. r²SCAN had the right sign for 0 of 2 guests that mechanical tests find to strengthen NiAl's boundaries, or for 2 of 2 with the guest left where the cut finds it. No other compound was checked.", "with_the_guest_in_its_lowest_form_on_or_just_under_either_face": {"form": "in place of Si, 1.8 Å beneath the outermost plane of a face that ends in Si", "r²SCAN": {"site_without_the_guest": {"neighbours": "5 W at a mean 2.62 Å and 4 Si at a mean 2.61 Å", "Voronoi_volume_A3": 15.5}, "guest_to_neighbours_A": {"W": [2.53, 2.67, 2.73, 2.73, 2.91], "Si": [2.58, 2.58, 2.69, 2.76, 3.21, 3.21]}, "guest_Voronoi_volume_A3": 17.0, "largest_move_of_the_host_A": 0.16, "guest_Bader_charge_e": 1.33, "change_in_work_function_eV": -0.03, "segregation_energy_eV": -1.09}, "change_in_work_of_separation_eV_per_guest": {"r²SCAN": 0.35, "PBEsol": 0.43, "RPBE": 0.42}, "at_this_coverage": {"r²SCAN": {"J_m2": 0.07, "percent_of_the_clean_work": 2.0}}, "agreement": "The methods agree on the sign. In r²SCAN, PBEsol and RPBE it raises the work of separation of the boundary. They span 0.08 eV, or 19% of the largest."}, "with_the_guest_left_where_that_cut_finds_it": {"form": "in place of Si, 0.9 Å beneath the outermost plane of a face that ends in Si, though open to the vacuum", "r²SCAN": {"site_without_the_guest": {"neighbours": "4 Si at a mean 2.50 Å and 4 W at a mean 2.62 Å", "Voronoi_volume_A3": 15.7}, "guest_off_that_site_A": 0.77, "guest_to_neighbours_A": {"Si": [2.52, 2.61, 2.61, 2.64, 3.06], "W": [2.64, 2.84, 2.84]}, "largest_move_of_the_host_A": 0.22, "guest_Bader_charge_e": 1.29, "change_in_work_function_eV": 0.0, "segregation_energy_eV": -0.78}, "change_in_work_of_separation_eV_per_guest": {"r²SCAN": 0.66, "PBEsol": 0.68, "RPBE": 0.65}, "at_this_coverage": {"r²SCAN": {"J_m2": 0.13, "percent_of_the_clean_work": 3.8}}, "agreement": "The methods agree on the sign. In r²SCAN, PBEsol and RPBE it raises the work of this parting, which isn't the easiest. They span 0.03 eV, or 4% of the largest."}}, "structure": {"about": "The lowest form at the boundary, relaxed in r²SCAN, in Å, from the guest outwards. The boundary is normal to z.", "cell": [[9.084, 0.0, 0.0], [4.542, 9.029, 0.0], [0.0, 0.0, 28.266]], "atoms": "Ti 0.00 0.00 0.00; Si 0.00 -2.52 0.00; W 0.00 1.45 -2.23; W 0.00 1.45 2.23; Si -2.24 0.32 -1.41; Si -2.24 0.32 1.41; Si 2.24 0.32 1.41; Si 2.24 0.32 -1.41; W -2.40 -1.95 0.00; W 2.41 -1.95 0.00; W -2.24 2.58 0.00; W 2.24 2.58 0.00; Si 0.00 -0.84 -3.40; Si 0.00 -0.84 3.40; Si 0.00 3.62 -1.12; Si 0.00 3.62 1.13; W 0.00 -3.17 -2.26; W 0.00 -3.17 2.26; Si -2.25 -1.96 -2.76; Si -2.26 -1.96 2.76; Si 2.26 -1.96 -2.76; Si 2.26 -1.96 2.76; Si -2.28 2.55 -2.78; Si -2.28 2.55 2.78; Si 2.28 2.55 -2.78; Si 2.28 2.55 2.78; W -2.27 0.28 -4.11; W -2.27 0.28 4.11; W 2.27 0.28 -4.11; W 2.27 0.28 4.11; Si -4.54 -0.90 -1.14; Si -4.54 -0.90 1.15; Si -2.31 -4.17 -1.36; Si -2.31 -4.17 1.36; Si 2.31 -4.17 -1.36; Si 2.31 -4.17 1.36; Si 0.00 1.38 -4.79; Si 0.00 1.38 4.79; Si 0.00 3.66 -3.57; Si 0.00 3.66 3.57; W 4.54 1.40 -2.24; W 4.54 1.40 2.24; Si 0.00 -3.11 -4.83; Si 0.00 -3.11 4.83; Si -4.54 -0.87 -3.57; Si -4.54 -0.87 3.57; Si 4.54 3.58 -1.12; Si 4.54 3.58 1.13; W -4.54 -3.11 -2.22; W -4.54 -3.11 2.22; W 0.00 -0.86 -6.09; W 0.00 -0.86 6.09; Si -2.27 -1.97 -5.42; Si 2.27 -1.97 -5.42; Si -2.27 -1.97 5.42; Si 2.27 -1.97 5.42; W -2.27 -4.23 -4.11; W -2.27 -4.23 4.12; W 2.27 -4.23 -4.11; W 2.27 -4.23 4.12; Si -2.27 2.54 -5.43; Si -2.27 2.54 5.43; Si 2.27 2.54 -5.43; Si 2.27 2.54 5.43; Si 4.54 1.40 -4.77; Si 4.54 1.40 4.77; Si 4.54 3.67 -3.55; Si 4.54 3.67 3.55; Si -2.27 0.26 -6.73; Si 2.27 0.26 -6.73; Si -2.27 0.26 6.73; Si 2.27 0.26 6.73; W 0.00 3.65 -6.11; W 0.00 3.65 6.11; Si -4.54 -3.12 -4.77; Si -4.54 -3.12 4.77; Si 0.00 1.40 -7.42; Si 0.00 1.40 7.42; W -4.54 -0.86 -6.12; W -4.54 -0.86 6.12; Si 0.00 -3.11 -7.43; Si 0.00 -3.11 7.43; Si -2.27 -4.25 -6.73; Si 2.27 -4.25 -6.73; Si -2.27 -4.25 6.73; Si 2.27 -4.25 6.73; W 4.54 3.65 -6.12; W 4.54 3.65 6.12; W -2.27 -1.99 -8.03; W 2.27 -1.99 -8.03; W -2.27 -1.99 8.03; W 2.27 -1.99 8.03; W -2.27 2.52 -8.03; W 2.27 2.52 -8.03; W -2.27 2.52 8.03; W 2.27 2.52 8.03; Si 0.00 -0.88 -8.70; Si 0.00 -0.88 8.70; Si 4.54 1.40 -7.42; Si 4.54 1.40 7.42; Si -4.54 -3.12 -7.42; Si -4.54 -3.12 7.42; Si 0.00 3.63 -8.72; Si 0.00 3.63 8.72; Si -2.27 0.26 -9.38; Si 2.27 0.26 -9.38; Si -2.27 0.26 9.38; Si 2.27 0.26 9.38; Si -4.54 -0.88 -8.72; Si -4.54 -0.88 8.72; W 0.00 1.38 -10.04; W 0.00 1.38 10.04; Si 4.54 3.63 -8.71; Si 4.54 3.63 8.72; W 0.00 -3.13 -10.04; W 0.00 -3.13 10.04; Si -2.27 -4.26 -9.38; Si -2.27 -4.26 9.38; Si 2.27 -4.26 -9.38; Si 2.27 -4.26 9.38; Si -2.27 -2.00 -10.58; Si 2.27 -2.00 -10.58; Si -2.27 -2.00 10.58; Si 2.27 -2.00 10.58; W 4.54 1.38 -10.04; W 4.54 1.38 10.04; Si -2.27 2.52 -10.58; Si 2.27 2.52 -10.58; Si -2.27 2.52 10.58; Si 2.27 2.52 10.58; Si 0.00 -0.89 -11.37; Si 0.00 -0.89 11.37; W -4.54 -3.13 -10.04; W -4.54 -3.13 10.04; Si 0.00 3.63 -11.37; Si 0.00 3.63 11.37; W -2.27 0.25 -11.92; W 2.27 0.25 -11.92; W -2.27 0.25 11.92; W 2.27 0.25 11.92; Si -4.54 -0.89 -11.37; Si -4.54 -0.89 11.37; Si 4.54 3.63 -11.37; Si 4.54 3.63 11.37; Si 0.00 1.29 -12.79; Si 0.00 1.29 12.79; W -2.27 -4.26 -11.92; W -2.27 -4.26 11.92; W 2.27 -4.26 -11.92; W 2.27 -4.26 11.92; Si 0.00 -3.22 -12.79; Si 0.00 -3.22 12.79; Si -2.27 -1.95 -13.01; Si 2.27 -1.95 -13.01; Si -2.27 -1.95 13.01; Si 2.27 -1.95 13.01; Si -2.27 2.57 -13.01; Si 2.27 2.57 -13.01; Si -2.27 2.57 13.01; Si 2.27 2.57 13.01; Si 4.54 1.29 -12.79; Si 4.54 1.29 12.79; Si -4.54 -3.22 -12.79; Si -4.54 -3.22 12.79; W 0.00 -0.93 -14.13; W 0.00 3.59 -14.13; W -4.54 -0.93 -14.13; W 4.54 3.59 -14.13"}, "run_times": ["relaxations with the learned potential PET-MAD, which propose the guest's sites, 3 runs (81 to 168 atoms): 40 to 201 s each on 16 vCPUs (AMD EPYC, Intel Xeon).", "r²SCAN relaxation, 13 runs (81 to 168 atoms): 56 to 1,230 s each on 8 vCPUs (AMD EPYC, Intel Xeon).", "r²SCAN single point, with a search for lower electronic states, in the DFT code, 2 runs (81 atoms): 218 to 315 s each on 8 vCPUs (AMD EPYC).", "PBEsol stresses of the perfect crystal, for its lattice, in the DFT code (3 atoms): 22 s on 16 vCPUs (AMD EPYC).", "PBEsol single point, with a search for lower electronic states, in the DFT code, 2 runs (81 atoms): 112 to 376 s each on 8 vCPUs (AMD EPYC, Intel Xeon).", "RPBE stresses of the perfect crystal, for its lattice, in the DFT code (3 atoms): 25 s on 16 vCPUs (AMD EPYC).", "RPBE single point, with a search for lower electronic states, in the DFT code, 2 runs (81 atoms): 186 to 217 s each on 8 vCPUs (Intel Xeon).", "r²SCAN single point, with a search for lower electronic states, in the DFT code, 5 runs (168 atoms): 550 to 1,682 s each on 16 vCPUs (AMD EPYC, Intel Xeon).", "PBEsol single point, with a search for lower electronic states, in the DFT code, 4 runs (168 atoms): 321 to 1,454 s each on 16 vCPUs (AMD EPYC, Intel Xeon).", "RPBE single point, with a search for lower electronic states, in the DFT code, 4 runs (168 atoms): 420 to 758 s each on 16 vCPUs (AMD EPYC, Intel Xeon).", "r²SCAN single point, with a search for lower electronic states, in the DFT code (168 atoms): 48 s on one H200.", "r²SCAN single point, with a search for lower electronic states, in the DFT code, 2 runs (168 atoms): 54 to 56 s each on one H100.", "PBEsol single point, with a search for lower electronic states, in the DFT code (168 atoms): 26 s on one H100.", "RPBE single point, with a search for lower electronic states, in the DFT code (168 atoms): 32 s on one H100."]}